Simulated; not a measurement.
{"series": "A molecule breaks one of a surface atom's bonds (the etchant: HF; the surface: β-Si₃N₄(0001) with 6.0 Cl and 6.0 NH per nm²; the site: 1; the bond: to *NH (a back bond); the atom's end groups: Cl; the atom's bonds to the solid: 3)", "what_changes": "the proton's relay", "about": "These values are gathered from the members' own records, and the series may have further members that aren't given here. A pair of members is compared in the methods that have both. The methods disagree on it if two put it in opposite orders, each by more than any stated margin, and it's otherwise too close to tell if one is within that margin. Signs are counted likewise. A percentage is null where the mean size is within the margin. Agreement between methods doesn't show that they're right.", "quantities": [{"quantity": "the barrier from the lowest earlier minimum on the surface to the saddle, in eV", "methods_and_checks": [{"for": ["HF", "NH₃", "none"], "about": "Plane-wave PAW DFT on slabs in VASP 6.6.1, with no zero-point terms. A learned potential proposed the structures, r²SCAN+rVV10 converged them, and any other method is a single point on those. Where 17 saddles from the same search were set against experiments, mostly for small molecules on silicon and metals, r²SCAN+rVV10's energy from the gas was off by 0.38 eV on average (70% of their mean size), and too low in 16. Against seven measured activation energies of eliminations from silanes, halodisilanes and germanes in the gas, r²SCAN+rVV10 with zero-point terms was off by 0.18 eV on average (8%), and missed our mark on the changes between like reactions (0.28 eV off, or about 100% of their mean size). On those molecules ωB97M-V (7%) and CCSD(T) (5%) met our marks. The highest step of one atom's removal didn't predict the measured activation energies of eight whole etches of Si and SiO₂, and missed our mark. Three of those, all by halogens or their atoms, had a stage for which no path to a stable product was found, and the other five were off by 0.8 eV on average (about 80%). These checks, and any counts of repeated searches, are from calculations in our DFT code, another code. The quickest 26 of 28 steps that were searched afresh in both codes had the same sort of outcome, though in one a search found only a part of the path. Their r²SCAN+rVV10 barriers and other energies differed by a mean 0.018 eV (under 2%), and by at most 0.05 eV but for two reaction energies (0.13 and 0.28 eV), whose searches probably found different products. The other 2 weren't compared. RPBE has no dispersion term, so can put a state that dispersion binds, as it does a large adsorbed molecule, far too high. The methods' agreement is therefore also counted without it. A value “on a cluster” is a hybrid's on the slab, corrected to the named method on a cluster that is cut from it, and so isn't independent of that hybrid's."}, {"for": ["H₂O"], "about": "Plane-wave PAW DFT on slabs in VASP 6.6.1, with no zero-point terms. A learned potential proposed the structures, r²SCAN+rVV10 converged them, and any other method is a single point on those. Where 17 saddles from the same search were set against experiments, mostly for small molecules on silicon and metals, r²SCAN+rVV10's energy from the gas was off by 0.38 eV on average (70% of their mean size), and too low in 16. Against seven measured activation energies of eliminations from silanes, halodisilanes and germanes in the gas, r²SCAN+rVV10 with zero-point terms was off by 0.18 eV on average (8%), and missed our mark on the changes between like reactions (0.28 eV off, or about 100% of their mean size). On those molecules ωB97M-V (7%) and CCSD(T) (5%) met our marks. The highest step of one atom's removal didn't predict the measured activation energies of eight whole etches of Si and SiO₂, and missed our mark. Three of those, all by halogens or their atoms, had a stage for which no path to a stable product was found, and the other five were off by 0.8 eV on average (about 80%). These checks, and any counts of repeated searches, are from calculations in our DFT code, another code. The quickest 26 of 28 steps that were searched afresh in both codes had the same sort of outcome, though in one a search found only a part of the path. Their r²SCAN+rVV10 barriers and other energies differed by a mean 0.018 eV (under 2%), and by at most 0.05 eV but for two reaction energies (0.13 and 0.28 eV), whose searches probably found different products. The other 2 weren't compared. RPBE has no dispersion term, so can put a state that dispersion binds, as it does a large adsorbed molecule, far too high. The methods' agreement is therefore also counted without it."}], "members": [{"member": "HF", "note": "Its own record lists a doubt. Its path passes a lower adduct in which the bond stays as a dative one (intermediate 2, 0.87 eV below the product in r²SCAN+rVV10 with the relay still bound, and perhaps far less without it), and like steps that are written as additions stop at that adduct.", "r²SCAN+rVV10": 1.64, "CCSD(T) on a cluster": 1.92, "HSE06-D3(BJ)": 1.8, "rev-vdW-DF2": 1.57, "RPBE": 2.25, "ωB97M-V on a cluster": 1.77}, {"member": "H₂O", "note": "Its own record lists a doubt. Its path passes a lower adduct in which the bond stays as a dative one (intermediate 3, 0.85 eV below the product in r²SCAN+rVV10 with the relay still bound, and perhaps far less without it), and like steps that are written as additions stop at that adduct. A proton is held on the way by the surface's own N, so the surface helps this path as a base or a relay would. At the path's end the reacting Si also has a dative bond to a neighbouring N. ", "r²SCAN+rVV10": 1.91, "HSE06-D3(BJ)": 2.12, "rev-vdW-DF2": 1.93, "RPBE": 2.94}, {"member": "NH₃", "note": "Other bonds changed too, so its value isn't this step's. Its path passes a lower adduct in which the bond stays as a dative one (intermediate 3, 0.91 eV below the product in r²SCAN+rVV10 with the relay still bound, and perhaps far less without it), and like steps that are written as additions stop at that adduct."}, {"member": "none", "note": "Its path reached no stable product. Its path passes a lower adduct in which the bond stays as a dative one (intermediate 1), and like steps that are written as additions stop at that adduct."}], "agreement": {"margin": 0.03, "all methods but CCSD(T) on a cluster and RPBE and ωB97M-V on a cluster": {"on_each_member's_sign": {"agree": 2, "disagree": 0}, "on_each_pair's_order": {"agree": 1, "disagree": 0}}, "all methods": {"on_each_member's_sign": {"agree": 2, "disagree": 0}, "on_each_pair's_order": {"agree": 1, "disagree": 0}}, "HSE06-D3(BJ) against r²SCAN+rVV10": {"on_each_member's_sign": {"agree": 2, "disagree": 0}, "on_each_pair's_order": {"agree": 1, "disagree": 0}, "mean_difference": 0.185, "mean_absolute_difference_as_percent_of_the_mean_size": 10.4, "mean_absolute_difference_in_changes_between_members_as_percent_of_their_mean_size": 18.5}, "rev-vdW-DF2 against r²SCAN+rVV10": {"on_each_member's_sign": {"agree": 2, "disagree": 0}, "on_each_pair's_order": {"agree": 1, "disagree": 0}, "mean_difference": -0.025, "mean_absolute_difference_as_percent_of_the_mean_size": 2.5, "mean_absolute_difference_in_changes_between_members_as_percent_of_their_mean_size": 33.3}, "RPBE against r²SCAN+rVV10": {"on_each_member's_sign": {"agree": 2, "disagree": 0}, "on_each_pair's_order": {"agree": 1, "disagree": 0}, "mean_difference": 0.82, "mean_absolute_difference_as_percent_of_the_mean_size": 46.2, "mean_absolute_difference_in_changes_between_members_as_percent_of_their_mean_size": 155.6}}}, {"quantity": "the largest rise on the whole way from the reactants to the products, any desorption included, in eV", "methods_and_checks": [{"for": ["HF", "NH₃", "none"], "about": "Plane-wave PAW DFT on slabs in VASP 6.6.1, with no zero-point terms. A learned potential proposed the structures, r²SCAN+rVV10 converged them, and any other method is a single point on those. Where 17 saddles from the same search were set against experiments, mostly for small molecules on silicon and metals, r²SCAN+rVV10's energy from the gas was off by 0.38 eV on average (70% of their mean size), and too low in 16. Against seven measured activation energies of eliminations from silanes, halodisilanes and germanes in the gas, r²SCAN+rVV10 with zero-point terms was off by 0.18 eV on average (8%), and missed our mark on the changes between like reactions (0.28 eV off, or about 100% of their mean size). On those molecules ωB97M-V (7%) and CCSD(T) (5%) met our marks. The highest step of one atom's removal didn't predict the measured activation energies of eight whole etches of Si and SiO₂, and missed our mark. Three of those, all by halogens or their atoms, had a stage for which no path to a stable product was found, and the other five were off by 0.8 eV on average (about 80%). These checks, and any counts of repeated searches, are from calculations in our DFT code, another code. The quickest 26 of 28 steps that were searched afresh in both codes had the same sort of outcome, though in one a search found only a part of the path. Their r²SCAN+rVV10 barriers and other energies differed by a mean 0.018 eV (under 2%), and by at most 0.05 eV but for two reaction energies (0.13 and 0.28 eV), whose searches probably found different products. The other 2 weren't compared. RPBE has no dispersion term, so can put a state that dispersion binds, as it does a large adsorbed molecule, far too high. The methods' agreement is therefore also counted without it. A value “on a cluster” is a hybrid's on the slab, corrected to the named method on a cluster that is cut from it, and so isn't independent of that hybrid's."}, {"for": ["H₂O"], "about": "Plane-wave PAW DFT on slabs in VASP 6.6.1, with no zero-point terms. A learned potential proposed the structures, r²SCAN+rVV10 converged them, and any other method is a single point on those. Where 17 saddles from the same search were set against experiments, mostly for small molecules on silicon and metals, r²SCAN+rVV10's energy from the gas was off by 0.38 eV on average (70% of their mean size), and too low in 16. Against seven measured activation energies of eliminations from silanes, halodisilanes and germanes in the gas, r²SCAN+rVV10 with zero-point terms was off by 0.18 eV on average (8%), and missed our mark on the changes between like reactions (0.28 eV off, or about 100% of their mean size). On those molecules ωB97M-V (7%) and CCSD(T) (5%) met our marks. The highest step of one atom's removal didn't predict the measured activation energies of eight whole etches of Si and SiO₂, and missed our mark. Three of those, all by halogens or their atoms, had a stage for which no path to a stable product was found, and the other five were off by 0.8 eV on average (about 80%). These checks, and any counts of repeated searches, are from calculations in our DFT code, another code. The quickest 26 of 28 steps that were searched afresh in both codes had the same sort of outcome, though in one a search found only a part of the path. Their r²SCAN+rVV10 barriers and other energies differed by a mean 0.018 eV (under 2%), and by at most 0.05 eV but for two reaction energies (0.13 and 0.28 eV), whose searches probably found different products. The other 2 weren't compared. RPBE has no dispersion term, so can put a state that dispersion binds, as it does a large adsorbed molecule, far too high. The methods' agreement is therefore also counted without it."}], "members": [{"member": "HF", "note": "Its own record lists a doubt. Its path passes a lower adduct in which the bond stays as a dative one (intermediate 2, 0.87 eV below the product in r²SCAN+rVV10 with the relay still bound, and perhaps far less without it), and like steps that are written as additions stop at that adduct. It includes the relay's own desorption.", "r²SCAN+rVV10": 1.88, "CCSD(T) on a cluster": 1.96, "HSE06-D3(BJ)": 1.92, "rev-vdW-DF2": 1.74, "RPBE": 2.25, "ωB97M-V on a cluster": 1.92}, {"member": "H₂O", "note": "Its own record lists a doubt. Its path passes a lower adduct in which the bond stays as a dative one (intermediate 3, 0.85 eV below the product in r²SCAN+rVV10 with the relay still bound, and perhaps far less without it), and like steps that are written as additions stop at that adduct. It includes the relay's own desorption. A proton is held on the way by the surface's own N, so the surface helps this path as a base or a relay would. At the path's end the reacting Si also has a dative bond to a neighbouring N. ", "r²SCAN+rVV10": 2.05, "HSE06-D3(BJ)": 2.12, "rev-vdW-DF2": 1.93, "RPBE": 2.94}, {"member": "NH₃", "note": "Other bonds changed too, so its value isn't this step's. Its path passes a lower adduct in which the bond stays as a dative one (intermediate 3, 0.91 eV below the product in r²SCAN+rVV10 with the relay still bound, and perhaps far less without it), and like steps that are written as additions stop at that adduct."}, {"member": "none", "note": "Its path reached no stable product. Its path passes a lower adduct in which the bond stays as a dative one (intermediate 1), and like steps that are written as additions stop at that adduct."}], "agreement": {"margin": 0.03, "all methods but CCSD(T) on a cluster and RPBE and ωB97M-V on a cluster": {"on_each_member's_sign": {"agree": 2, "disagree": 0}, "on_each_pair's_order": {"agree": 1, "disagree": 0}}, "all methods": {"on_each_member's_sign": {"agree": 2, "disagree": 0}, "on_each_pair's_order": {"agree": 1, "disagree": 0}}, "HSE06-D3(BJ) against r²SCAN+rVV10": {"on_each_member's_sign": {"agree": 2, "disagree": 0}, "on_each_pair's_order": {"agree": 1, "disagree": 0}, "mean_difference": 0.055, "mean_absolute_difference_as_percent_of_the_mean_size": 2.8, "mean_absolute_difference_in_changes_between_members_as_percent_of_their_mean_size": 17.6}, "rev-vdW-DF2 against r²SCAN+rVV10": {"on_each_member's_sign": {"agree": 2, "disagree": 0}, "on_each_pair's_order": {"agree": 1, "disagree": 0}, "mean_difference": -0.13, "mean_absolute_difference_as_percent_of_the_mean_size": 6.6, "mean_absolute_difference_in_changes_between_members_as_percent_of_their_mean_size": 11.8}, "RPBE against r²SCAN+rVV10": {"on_each_member's_sign": {"agree": 2, "disagree": 0}, "on_each_pair's_order": {"agree": 1, "disagree": 0}, "mean_difference": 0.63, "mean_absolute_difference_as_percent_of_the_mean_size": 32.1, "mean_absolute_difference_in_changes_between_members_as_percent_of_their_mean_size": 305.9}}}, {"quantity": "the saddle's energy from the gas, in eV", "methods_and_checks": [{"for": ["HF", "NH₃", "none"], "about": "Plane-wave PAW DFT on slabs in VASP 6.6.1, with no zero-point terms. A learned potential proposed the structures, r²SCAN+rVV10 converged them, and any other method is a single point on those. Where 17 saddles from the same search were set against experiments, mostly for small molecules on silicon and metals, r²SCAN+rVV10's energy from the gas was off by 0.38 eV on average (70% of their mean size), and too low in 16. Against seven measured activation energies of eliminations from silanes, halodisilanes and germanes in the gas, r²SCAN+rVV10 with zero-point terms was off by 0.18 eV on average (8%), and missed our mark on the changes between like reactions (0.28 eV off, or about 100% of their mean size). On those molecules ωB97M-V (7%) and CCSD(T) (5%) met our marks. The highest step of one atom's removal didn't predict the measured activation energies of eight whole etches of Si and SiO₂, and missed our mark. Three of those, all by halogens or their atoms, had a stage for which no path to a stable product was found, and the other five were off by 0.8 eV on average (about 80%). These checks, and any counts of repeated searches, are from calculations in our DFT code, another code. The quickest 26 of 28 steps that were searched afresh in both codes had the same sort of outcome, though in one a search found only a part of the path. Their r²SCAN+rVV10 barriers and other energies differed by a mean 0.018 eV (under 2%), and by at most 0.05 eV but for two reaction energies (0.13 and 0.28 eV), whose searches probably found different products. The other 2 weren't compared. RPBE has no dispersion term, so can put a state that dispersion binds, as it does a large adsorbed molecule, far too high. The methods' agreement is therefore also counted without it. A value “on a cluster” is a hybrid's on the slab, corrected to the named method on a cluster that is cut from it, and so isn't independent of that hybrid's."}, {"for": ["H₂O"], "about": "Plane-wave PAW DFT on slabs in VASP 6.6.1, with no zero-point terms. A learned potential proposed the structures, r²SCAN+rVV10 converged them, and any other method is a single point on those. Where 17 saddles from the same search were set against experiments, mostly for small molecules on silicon and metals, r²SCAN+rVV10's energy from the gas was off by 0.38 eV on average (70% of their mean size), and too low in 16. Against seven measured activation energies of eliminations from silanes, halodisilanes and germanes in the gas, r²SCAN+rVV10 with zero-point terms was off by 0.18 eV on average (8%), and missed our mark on the changes between like reactions (0.28 eV off, or about 100% of their mean size). On those molecules ωB97M-V (7%) and CCSD(T) (5%) met our marks. The highest step of one atom's removal didn't predict the measured activation energies of eight whole etches of Si and SiO₂, and missed our mark. Three of those, all by halogens or their atoms, had a stage for which no path to a stable product was found, and the other five were off by 0.8 eV on average (about 80%). These checks, and any counts of repeated searches, are from calculations in our DFT code, another code. The quickest 26 of 28 steps that were searched afresh in both codes had the same sort of outcome, though in one a search found only a part of the path. Their r²SCAN+rVV10 barriers and other energies differed by a mean 0.018 eV (under 2%), and by at most 0.05 eV but for two reaction energies (0.13 and 0.28 eV), whose searches probably found different products. The other 2 weren't compared. RPBE has no dispersion term, so can put a state that dispersion binds, as it does a large adsorbed molecule, far too high. The methods' agreement is therefore also counted without it."}], "members": [{"member": "HF", "note": "Its own record lists a doubt. Its path passes a lower adduct in which the bond stays as a dative one (intermediate 2, 0.87 eV below the product in r²SCAN+rVV10 with the relay still bound, and perhaps far less without it), and like steps that are written as additions stop at that adduct.", "r²SCAN+rVV10": 1.05, "CCSD(T) on a cluster": 1.47, "HSE06-D3(BJ)": 1.31, "rev-vdW-DF2": 1.08, "RPBE": 2.13, "ωB97M-V on a cluster": 1.29}, {"member": "H₂O", "note": "Its own record lists a doubt. Its path passes a lower adduct in which the bond stays as a dative one (intermediate 3, 0.85 eV below the product in r²SCAN+rVV10 with the relay still bound, and perhaps far less without it), and like steps that are written as additions stop at that adduct. A proton is held on the way by the surface's own N, so the surface helps this path as a base or a relay would. At the path's end the reacting Si also has a dative bond to a neighbouring N. ", "r²SCAN+rVV10": 1.16, "HSE06-D3(BJ)": 1.45, "rev-vdW-DF2": 1.27, "RPBE": 2.7}, {"member": "NH₃", "note": "Its own record lists a doubt. Its saddle is very loose, or another motion's. Its path passes a lower adduct in which the bond stays as a dative one (intermediate 3, 0.91 eV below the product in r²SCAN+rVV10 with the relay still bound, and perhaps far less without it), and like steps that are written as additions stop at that adduct.", "r²SCAN+rVV10": 1.08, "CCSD(T) on a cluster": 1.33, "HSE06-D3(BJ)": 1.28, "rev-vdW-DF2": 1.08, "RPBE": 2.0, "ωB97M-V on a cluster": 1.22}, {"member": "none", "note": "Its path reached no stable product. Its path passes a lower adduct in which the bond stays as a dative one (intermediate 1), and like steps that are written as additions stop at that adduct."}], "agreement": {"margin": 0.03, "all methods but CCSD(T) on a cluster and RPBE and ωB97M-V on a cluster": {"on_each_member's_sign": {"agree": 3, "disagree": 0}, "on_each_pair's_order": {"agree": 2, "disagree": 0, "too_close_to_tell": 1}}, "all methods": {"on_each_member's_sign": {"agree": 3, "disagree": 0}, "on_each_pair's_order": {"agree": 2, "disagree": 0, "too_close_to_tell": 1}}, "HSE06-D3(BJ) against r²SCAN+rVV10": {"on_each_member's_sign": {"agree": 3, "disagree": 0}, "on_each_pair's_order": {"agree": 2, "disagree": 0, "too_close_to_tell": 1}, "mean_difference": 0.25, "mean_absolute_difference_as_percent_of_the_mean_size": 22.8, "mean_absolute_difference_in_changes_between_members_as_percent_of_their_mean_size": 81.8}, "rev-vdW-DF2 against r²SCAN+rVV10": {"on_each_member's_sign": {"agree": 3, "disagree": 0}, "on_each_pair's_order": {"agree": 2, "disagree": 0, "too_close_to_tell": 1}, "mean_difference": 0.0467, "mean_absolute_difference_as_percent_of_the_mean_size": 4.3, "mean_absolute_difference_in_changes_between_members_as_percent_of_their_mean_size": 100.0}, "RPBE against r²SCAN+rVV10": {"on_each_member's_sign": {"agree": 3, "disagree": 0}, "on_each_pair's_order": {"agree": 2, "disagree": 0, "too_close_to_tell": 1}, "mean_difference": 1.18, "mean_absolute_difference_as_percent_of_the_mean_size": 107.6, "mean_absolute_difference_in_changes_between_members_as_percent_of_their_mean_size": 563.6}, "CCSD(T) on a cluster against r²SCAN+rVV10": {"on_each_member's_sign": {"agree": 2, "disagree": 0}, "on_each_pair's_order": {"agree": 0, "disagree": 0, "too_close_to_tell": 1}, "mean_difference": 0.335, "mean_absolute_difference_as_percent_of_the_mean_size": 31.5, "mean_absolute_difference_in_changes_between_members_as_percent_of_their_mean_size": 566.7}, "ωB97M-V on a cluster against r²SCAN+rVV10": {"on_each_member's_sign": {"agree": 2, "disagree": 0}, "on_each_pair's_order": {"agree": 0, "disagree": 0, "too_close_to_tell": 1}, "mean_difference": 0.19, "mean_absolute_difference_as_percent_of_the_mean_size": 17.8, "mean_absolute_difference_in_changes_between_members_as_percent_of_their_mean_size": 333.3}}}, {"quantity": "the adsorption energy, in eV", "methods_and_checks": [{"for": ["HF", "NH₃", "none"], "about": "Plane-wave PAW DFT on slabs in VASP 6.6.1, with no zero-point terms. A learned potential proposed the structures, r²SCAN+rVV10 converged them, and any other method is a single point on those. Where 17 saddles from the same search were set against experiments, mostly for small molecules on silicon and metals, r²SCAN+rVV10's energy from the gas was off by 0.38 eV on average (70% of their mean size), and too low in 16. Against seven measured activation energies of eliminations from silanes, halodisilanes and germanes in the gas, r²SCAN+rVV10 with zero-point terms was off by 0.18 eV on average (8%), and missed our mark on the changes between like reactions (0.28 eV off, or about 100% of their mean size). On those molecules ωB97M-V (7%) and CCSD(T) (5%) met our marks. The highest step of one atom's removal didn't predict the measured activation energies of eight whole etches of Si and SiO₂, and missed our mark. Three of those, all by halogens or their atoms, had a stage for which no path to a stable product was found, and the other five were off by 0.8 eV on average (about 80%). These checks, and any counts of repeated searches, are from calculations in our DFT code, another code. The quickest 26 of 28 steps that were searched afresh in both codes had the same sort of outcome, though in one a search found only a part of the path. Their r²SCAN+rVV10 barriers and other energies differed by a mean 0.018 eV (under 2%), and by at most 0.05 eV but for two reaction energies (0.13 and 0.28 eV), whose searches probably found different products. The other 2 weren't compared. RPBE has no dispersion term, so can put a state that dispersion binds, as it does a large adsorbed molecule, far too high. The methods' agreement is therefore also counted without it. A value “on a cluster” is a hybrid's on the slab, corrected to the named method on a cluster that is cut from it, and so isn't independent of that hybrid's."}, {"for": ["H₂O"], "about": "Plane-wave PAW DFT on slabs in VASP 6.6.1, with no zero-point terms. A learned potential proposed the structures, r²SCAN+rVV10 converged them, and any other method is a single point on those. Where 17 saddles from the same search were set against experiments, mostly for small molecules on silicon and metals, r²SCAN+rVV10's energy from the gas was off by 0.38 eV on average (70% of their mean size), and too low in 16. Against seven measured activation energies of eliminations from silanes, halodisilanes and germanes in the gas, r²SCAN+rVV10 with zero-point terms was off by 0.18 eV on average (8%), and missed our mark on the changes between like reactions (0.28 eV off, or about 100% of their mean size). On those molecules ωB97M-V (7%) and CCSD(T) (5%) met our marks. The highest step of one atom's removal didn't predict the measured activation energies of eight whole etches of Si and SiO₂, and missed our mark. Three of those, all by halogens or their atoms, had a stage for which no path to a stable product was found, and the other five were off by 0.8 eV on average (about 80%). These checks, and any counts of repeated searches, are from calculations in our DFT code, another code. The quickest 26 of 28 steps that were searched afresh in both codes had the same sort of outcome, though in one a search found only a part of the path. Their r²SCAN+rVV10 barriers and other energies differed by a mean 0.018 eV (under 2%), and by at most 0.05 eV but for two reaction energies (0.13 and 0.28 eV), whose searches probably found different products. The other 2 weren't compared. RPBE has no dispersion term, so can put a state that dispersion binds, as it does a large adsorbed molecule, far too high. The methods' agreement is therefore also counted without it."}], "members": [{"member": "HF", "note": "Its own record lists a doubt. Its path passes a lower adduct in which the bond stays as a dative one (intermediate 2, 0.87 eV below the product in r²SCAN+rVV10 with the relay still bound, and perhaps far less without it), and like steps that are written as additions stop at that adduct.", "r²SCAN+rVV10": -0.59, "CCSD(T) on a cluster": -0.45, "HSE06-D3(BJ)": -0.49, "rev-vdW-DF2": -0.49, "RPBE": -0.11, "ωB97M-V on a cluster": -0.49}, {"member": "H₂O", "note": "Its own record lists a doubt. Its path passes a lower adduct in which the bond stays as a dative one (intermediate 3, 0.85 eV below the product in r²SCAN+rVV10 with the relay still bound, and perhaps far less without it), and like steps that are written as additions stop at that adduct.", "r²SCAN+rVV10": -0.75, "HSE06-D3(BJ)": -0.67, "rev-vdW-DF2": -0.67, "RPBE": -0.25}, {"member": "NH₃", "note": "Its own record lists a doubt. Its path passes a lower adduct in which the bond stays as a dative one (intermediate 3, 0.91 eV below the product in r²SCAN+rVV10 with the relay still bound, and perhaps far less without it), and like steps that are written as additions stop at that adduct.", "r²SCAN+rVV10": -1.05, "CCSD(T) on a cluster": -0.72, "HSE06-D3(BJ)": -0.87, "rev-vdW-DF2": -0.93, "RPBE": -0.19, "ωB97M-V on a cluster": -0.78}, {"member": "none", "note": "Its own record lists a doubt. Its path passes a lower adduct in which the bond stays as a dative one (intermediate 1), and like steps that are written as additions stop at that adduct.", "r²SCAN+rVV10": -0.17, "CCSD(T) on a cluster": -0.12, "HSE06-D3(BJ)": -0.14, "rev-vdW-DF2": -0.14, "RPBE": 0.0, "ωB97M-V on a cluster": -0.14}], "agreement": {"margin": 0.03, "all methods but CCSD(T) on a cluster and RPBE and ωB97M-V on a cluster": {"on_each_member's_sign": {"agree": 4, "disagree": 0}, "on_each_pair's_order": {"agree": 6, "disagree": 0}}, "all methods": {"on_each_member's_sign": {"agree": 3, "disagree": 0, "too_close_to_tell": 1}, "on_each_pair's_order": {"agree": 5, "disagree": 1}}, "HSE06-D3(BJ) against r²SCAN+rVV10": {"on_each_member's_sign": {"agree": 4, "disagree": 0}, "on_each_pair's_order": {"agree": 6, "disagree": 0}, "mean_difference": 0.0975, "mean_absolute_difference_as_percent_of_the_mean_size": 15.2, "mean_absolute_difference_in_changes_between_members_as_percent_of_their_mean_size": 16.8}, "rev-vdW-DF2 against r²SCAN+rVV10": {"on_each_member's_sign": {"agree": 4, "disagree": 0}, "on_each_pair's_order": {"agree": 6, "disagree": 0}, "mean_difference": 0.0825, "mean_absolute_difference_as_percent_of_the_mean_size": 12.9, "mean_absolute_difference_in_changes_between_members_as_percent_of_their_mean_size": 10.4}, "RPBE against r²SCAN+rVV10": {"on_each_member's_sign": {"agree": 3, "disagree": 0, "too_close_to_tell": 1}, "on_each_pair's_order": {"agree": 5, "disagree": 1}, "mean_difference": 0.503, "mean_absolute_difference_as_percent_of_the_mean_size": 78.5, "mean_absolute_difference_in_changes_between_members_as_percent_of_their_mean_size": 74.6}, "CCSD(T) on a cluster against r²SCAN+rVV10": {"on_each_member's_sign": {"agree": 3, "disagree": 0}, "on_each_pair's_order": {"agree": 3, "disagree": 0}, "mean_difference": 0.173, "mean_absolute_difference_as_percent_of_the_mean_size": 28.7, "mean_absolute_difference_in_changes_between_members_as_percent_of_their_mean_size": 31.8}, "ωB97M-V on a cluster against r²SCAN+rVV10": {"on_each_member's_sign": {"agree": 3, "disagree": 0}, "on_each_pair's_order": {"agree": 3, "disagree": 0}, "mean_difference": 0.133, "mean_absolute_difference_as_percent_of_the_mean_size": 22.1, "mean_absolute_difference_in_changes_between_members_as_percent_of_their_mean_size": 27.3}}}, {"quantity": "the reaction energy, in eV", "methods_and_checks": [{"for": ["HF", "NH₃", "none"], "about": "Plane-wave PAW DFT on slabs in VASP 6.6.1, with no zero-point terms. A learned potential proposed the structures, r²SCAN+rVV10 converged them, and any other method is a single point on those. Where 17 saddles from the same search were set against experiments, mostly for small molecules on silicon and metals, r²SCAN+rVV10's energy from the gas was off by 0.38 eV on average (70% of their mean size), and too low in 16. Against seven measured activation energies of eliminations from silanes, halodisilanes and germanes in the gas, r²SCAN+rVV10 with zero-point terms was off by 0.18 eV on average (8%), and missed our mark on the changes between like reactions (0.28 eV off, or about 100% of their mean size). On those molecules ωB97M-V (7%) and CCSD(T) (5%) met our marks. The highest step of one atom's removal didn't predict the measured activation energies of eight whole etches of Si and SiO₂, and missed our mark. Three of those, all by halogens or their atoms, had a stage for which no path to a stable product was found, and the other five were off by 0.8 eV on average (about 80%). These checks, and any counts of repeated searches, are from calculations in our DFT code, another code. The quickest 26 of 28 steps that were searched afresh in both codes had the same sort of outcome, though in one a search found only a part of the path. Their r²SCAN+rVV10 barriers and other energies differed by a mean 0.018 eV (under 2%), and by at most 0.05 eV but for two reaction energies (0.13 and 0.28 eV), whose searches probably found different products. The other 2 weren't compared. RPBE has no dispersion term, so can put a state that dispersion binds, as it does a large adsorbed molecule, far too high. The methods' agreement is therefore also counted without it. A value “on a cluster” is a hybrid's on the slab, corrected to the named method on a cluster that is cut from it, and so isn't independent of that hybrid's. A relay comes back unchanged, so it can't change this energy. Any differences here only show which forms of the surface and the product each case's search found."}, {"for": ["H₂O"], "about": "Plane-wave PAW DFT on slabs in VASP 6.6.1, with no zero-point terms. A learned potential proposed the structures, r²SCAN+rVV10 converged them, and any other method is a single point on those. Where 17 saddles from the same search were set against experiments, mostly for small molecules on silicon and metals, r²SCAN+rVV10's energy from the gas was off by 0.38 eV on average (70% of their mean size), and too low in 16. Against seven measured activation energies of eliminations from silanes, halodisilanes and germanes in the gas, r²SCAN+rVV10 with zero-point terms was off by 0.18 eV on average (8%), and missed our mark on the changes between like reactions (0.28 eV off, or about 100% of their mean size). On those molecules ωB97M-V (7%) and CCSD(T) (5%) met our marks. The highest step of one atom's removal didn't predict the measured activation energies of eight whole etches of Si and SiO₂, and missed our mark. Three of those, all by halogens or their atoms, had a stage for which no path to a stable product was found, and the other five were off by 0.8 eV on average (about 80%). These checks, and any counts of repeated searches, are from calculations in our DFT code, another code. The quickest 26 of 28 steps that were searched afresh in both codes had the same sort of outcome, though in one a search found only a part of the path. Their r²SCAN+rVV10 barriers and other energies differed by a mean 0.018 eV (under 2%), and by at most 0.05 eV but for two reaction energies (0.13 and 0.28 eV), whose searches probably found different products. The other 2 weren't compared. RPBE has no dispersion term, so can put a state that dispersion binds, as it does a large adsorbed molecule, far too high. The methods' agreement is therefore also counted without it. A relay comes back unchanged, so it can't change this energy. Any differences here only show which forms of the surface and the product each case's search found."}], "members": [{"member": "HF", "note": "Its own record lists a doubt. Its path passes a lower adduct in which the bond stays as a dative one (intermediate 2, 0.87 eV below the product in r²SCAN+rVV10 with the relay still bound, and perhaps far less without it), and like steps that are written as additions stop at that adduct.", "r²SCAN+rVV10": 1.29, "CCSD(T) on a cluster": 1.51, "HSE06-D3(BJ)": 1.43, "rev-vdW-DF2": 1.25, "RPBE": 1.77, "ωB97M-V on a cluster": 1.43}, {"member": "H₂O", "note": "Its own record lists a doubt. Its path passes a lower adduct in which the bond stays as a dative one (intermediate 3, 0.85 eV below the product in r²SCAN+rVV10 with the relay still bound, and perhaps far less without it), and like steps that are written as additions stop at that adduct.", "r²SCAN+rVV10": 1.3, "HSE06-D3(BJ)": 1.44, "rev-vdW-DF2": 1.24, "RPBE": 1.77}, {"member": "NH₃", "note": "Its own record lists a doubt. Its path passes a lower adduct in which the bond stays as a dative one (intermediate 3, 0.91 eV below the product in r²SCAN+rVV10 with the relay still bound, and perhaps far less without it), and like steps that are written as additions stop at that adduct.", "r²SCAN+rVV10": 1.29, "CCSD(T) on a cluster": 1.51, "HSE06-D3(BJ)": 1.43, "rev-vdW-DF2": 1.25, "RPBE": 1.77, "ωB97M-V on a cluster": 1.43}, {"member": "none", "note": "Its path reached no stable product. Its path passes a lower adduct in which the bond stays as a dative one (intermediate 1), and like steps that are written as additions stop at that adduct."}], "agreement": {"margin": 0.03, "all methods but CCSD(T) on a cluster and RPBE and ωB97M-V on a cluster": {"on_each_member's_sign": {"agree": 3, "disagree": 0}, "on_each_pair's_order": {"agree": 0, "disagree": 0, "too_close_to_tell": 3}}, "all methods": {"on_each_member's_sign": {"agree": 3, "disagree": 0}, "on_each_pair's_order": {"agree": 0, "disagree": 0, "too_close_to_tell": 3}}, "HSE06-D3(BJ) against r²SCAN+rVV10": {"on_each_member's_sign": {"agree": 3, "disagree": 0}, "on_each_pair's_order": {"agree": 0, "disagree": 0, "too_close_to_tell": 3}, "mean_difference": 0.14, "mean_absolute_difference_as_percent_of_the_mean_size": 10.8, "mean_absolute_difference_in_changes_between_members_as_percent_of_their_mean_size": null}, "rev-vdW-DF2 against r²SCAN+rVV10": {"on_each_member's_sign": {"agree": 3, "disagree": 0}, "on_each_pair's_order": {"agree": 0, "disagree": 0, "too_close_to_tell": 3}, "mean_difference": -0.0467, "mean_absolute_difference_as_percent_of_the_mean_size": 3.6, "mean_absolute_difference_in_changes_between_members_as_percent_of_their_mean_size": null}, "RPBE against r²SCAN+rVV10": {"on_each_member's_sign": {"agree": 3, "disagree": 0}, "on_each_pair's_order": {"agree": 0, "disagree": 0, "too_close_to_tell": 3}, "mean_difference": 0.477, "mean_absolute_difference_as_percent_of_the_mean_size": 36.9, "mean_absolute_difference_in_changes_between_members_as_percent_of_their_mean_size": null}, "CCSD(T) on a cluster against r²SCAN+rVV10": {"on_each_member's_sign": {"agree": 2, "disagree": 0}, "on_each_pair's_order": {"agree": 0, "disagree": 0, "too_close_to_tell": 1}, "mean_difference": 0.22, "mean_absolute_difference_as_percent_of_the_mean_size": 17.1, "mean_absolute_difference_in_changes_between_members_as_percent_of_their_mean_size": null}, "ωB97M-V on a cluster against r²SCAN+rVV10": {"on_each_member's_sign": {"agree": 2, "disagree": 0}, "on_each_pair's_order": {"agree": 0, "disagree": 0, "too_close_to_tell": 1}, "mean_difference": 0.14, "mean_absolute_difference_as_percent_of_the_mean_size": 10.9, "mean_absolute_difference_in_changes_between_members_as_percent_of_their_mean_size": null}}}]}